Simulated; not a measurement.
{"formula": "Sc3Ni", "space_group": "Immm", "property": "relaxed structure and formation energy", "method": {"name": "r²SCAN", "program": "dft", "known_error": "On alloys and other crystals with few anions or none in our tests, it missed measured formation enthalpies by 0.05 eV per atom and volumes by 1.5% on average. Its competing phases and elements may have used any of our builds. Put on one zero, their energies agreed within 0.13 meV per atom in nine of ten, but about one magnetic run in fifty ended in another state."}, "notes": ["A learned potential took the relaxation's first steps, and DFT finished it. No distortion of lower symmetry was looked for, except any that an order of spins or orbitals brings, so the crystal may be unstable against one.", "The hull is built from a list of measured and predicted phases of these elements, in the same method. Most of those were relaxed by a learned potential and then loosely by DFT, which in a few left the potential's cell as it was.", "In our tests the cohesive energies of 22 transition metals missed by 0.4 eV per atom on average, and a compound carries its elements' errors in proportion.", "The states at the Fermi level are averaged over about 0.1 eV.", "A label such as Sc1 counts that element's sites, in the structure's order.", "The formation energy is relative to hcp Sc (ferromagnetic in r²SCAN, unlike the real metal; the moments lower that metal by about 40 meV per Sc atom) and ferromagnetic fcc Ni."], "structure": {"cell": {"a": 3.329, "b": 4.839, "c": 9.943}, "sites": [["Sc", "2a", 0, 0, 0], ["Sc", "4j", 0.5, 0, 0.2999], ["Ni", "2c", 0.5, 0.5, 0]], "relaxed_in": "r²SCAN", "before_relaxation": {"source": "a calculated one from the Alexandria database", "space_group": "Immm", "cell": {"a": 3.348, "b": 4.835, "c": 9.938}, "sites": [["Sc", "2a", 0, 0, 0], ["Sc", "4j", 0.5, 0, 0.2971], ["Ni", "2c", 0.5, 0.5, 0]]}}, "values": {"formation_energy_eV_per_atom": -0.199, "energy_above_hull_meV_per_atom": 59, "cohesive_energy_eV_per_atom": 4.38, "band_gap_eV": 0.0, "states_at_fermi_level_per_eV_per_atom": 1.05, "unenhanced_sommerfeld_coefficient_mJ_per_K2_per_mol_of_atoms": 2.47, "density_g_per_cm3": 4.01, "volume_Å3_per_atom": 20.02, "magnetic_order": "none", "dimensions_of_bonding": 3, "is_polar": false, "nearest_neighbours_Å": {"Sc–Ni": 2.59}, "neighbours": {"Sc1": "4 Ni at 2.94 Å and 10 Sc (4 at 3.13, 2 at 3.33 and 4 at 3.41 Å)", "Sc2": "2 Ni at 2.59 Å (80° apart) and 10 Sc at 3.10 to 3.41 Å", "Ni": "8 Sc (4 at 2.59 and 4 at 2.94 Å)"}, "shortest_distances_of_other_pairs_Å": {"Ni–Ni": 3.33}, "lowest_mixture_of_other_formulas": [{"formula": "Sc2Ni", "space_group": "Pnma", "share_of_atoms": 0.75, "formation_energy_eV_per_atom": -0.337, "structure_is_by_analogy": true}, {"formula": "Sc", "share_of_atoms": 0.25}], "energy_above_that_mixture_meV_per_atom": 54}, "notes_on_the_results": {"notes": ["The crystal lies 59 meV per atom above another structure of this formula, one built by analogy with a form of Y₃Ni, in space group Pnma. That structure has a formation energy of −0.257 eV per atom and 20.5 Å³ per atom, and is listed with 16 atoms in its primitive cell. On its own mesh of k-points, that structure's gap is zero in r²SCAN.", "No lower state came from starting with parallel or opposed spins."]}, "run_times": {"relaxation_and_ground_state": ["The learned potential PET-OMat, first guess at the structure, which DFT may not use (4 atoms): 8 s on 4 vCPUs (AMD EPYC).", "r²SCAN single point, 14 runs: from 6 s (4 atoms, 120 k-points, spin-polarised) to 45 s (8 atoms, 216 k-points, spin-polarised, light settings) on 4 vCPUs, summing to 4.4 min.", "r²SCAN single point, 2 runs (8 atoms, 240 k-points, spin-polarised, light settings): 4 to 18 s each on 16 vCPUs.", "r²SCAN relaxation (4 atoms, 480 k-points, 5 steps): 17 s on 4 vCPUs (Intel Xeon).", "r²SCAN relaxation (4 atoms, 2,880 k-points, 6 steps): 25 s on 16 vCPUs (Intel Xeon).", "r²SCAN single point with band energies (4 atoms, 540 k-points, bands at 408 k-points): 19 s on 4 vCPUs (Intel Xeon).", "Together these used 33 vCPU-minutes."]}}